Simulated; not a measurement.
{"formula": "Hf3AuC", "space_group": "Pm-3m", "property": "orbital make-up of the electronic states", "method": {"name": "r²SCAN, with Löwdin's projections of the states", "program": "our DFT code", "known_error": "In our tests on 61 crystals, our DFT code and VASP agreed within 0.05 eV on a centre and 1 point on a share nine times in ten, but another choice of orbitals often changes a share by 10 to 60% of itself, and typically moves a centre by 0.1 eV, or by 0.3 for an early metal's d and 0.7 for a metal's p."}, "notes": ["Our DFT code projects the states on free atoms' orbitals, made orthogonal by Löwdin's method, and our own script averages over energy, so counts and shares are approximate.", "A shell's centre is the mean energy of the middle 80% of its filled states, over all its element's atoms, and its marks are the means around their 10% and 90% points. Its count includes its share of the bonds, so a formally empty shell has one too.", "Energies are from the Fermi level, and states are counted down to −12 eV, or −17 for Hf 5d and C 2p. A shell may have gaps between its marks, so its centre is a mean and needn't be a level. Weight in a distant band can pull a mark far out, and the centre too.", "Densities of states are of both spins, and are converged to about 5%, except beside narrow peaks and in dips. Those at the Fermi level are averaged over about 0.1 eV, so beside a steep edge they take in its tail.", "The rest of the states lies in shells that aren't named, such as most elements' outer s, or in no orbital, as between the atoms. Most metals' empty p shells aren't projected on, so their neighbours' counts and shares take in part of that weight.", "These states are calculated without spin–orbit coupling, which would split Au 5d and Hf 5d."], "caution": "The crystal's structure or ground state is in some doubt; see the notes after the results.", "values": {"filled_shells": {"Hf 5d": {"electrons_per_atom": 3.0, "centre_eV": -2.72, "lower_mark_eV": -6.9, "upper_mark_eV": -0.7}, "Au 5d": {"electrons_per_atom": 9.4, "centre_eV": -4.97, "lower_mark_eV": -5.5, "upper_mark_eV": -4.1}, "C 2p": {"electrons_per_atom": 3.4, "centre_eV": -3.92, "lower_mark_eV": -6.1, "upper_mark_eV": -2.1}}, "states_at_the_fermi_level_per_eV_per_atom": 0.34, "mean_states_per_eV_per_atom_in_ranges_from_the_fermi_level": {"−1.5 to 0 eV": 0.63, "−0.3 to 0 eV": 0.26, "0 to 0.3 eV": 0.39, "0 to 1.5 eV": 0.55}, "shares_at_the_fermi_level_percent": {"Hf 5d": 83, "Au 5d": 10, "C 2p": 4, "the rest": 3}, "states_at_the_fermi_level_per_eV_per_atom_of_its_element": {"Hf 5d": 0.47, "Au 5d": 0.17, "C 2p": 0.067}}, "structure": {"cell": {"a": 4.439}, "sites": [["Hf", "3c", 0, 0.5, 0.5], ["Au", "1a", 0, 0, 0], ["C", "1b", 0.5, 0.5, 0.5]], "relaxed_in": "r²SCAN", "starting_structure": "a calculated one from the Open Quantum Materials Database"}, "ground_state": {"method": "r²SCAN", "program": "our DFT code", "energy_above_hull_meV_per_atom": 105, "magnetic_order": "none"}, "notes_on_the_results": {"notes": ["Within 1.5 eV of the Fermi level the density of states, per eV and atom and averaged over about 0.1 eV, is highest (1.42) at −1.05 eV. It stays above half of that from −1.33 to −0.83 eV. Within 1.5 eV of the Fermi level it is lowest (0.23) at −0.20 eV.", "The remaining notes are on the crystal's structure and ground state.", "The crystal lies 105 meV per atom above another structure of this formula, one from OQMD in space group Cmcm."]}, "run_times": {"this_property": ["Our DFT code, r²SCAN single point with density of states (5 atoms, 8×8×8 k-mesh, 15×15×15 k-mesh for the density of states): 9 s on 4 vCPUs (AMD EPYC)."]}}